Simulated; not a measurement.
{"material": "AgMg(110) on C(0001) (graphite structure)", "family": "metal films on covalent crystals", "design": {"metal": "AgMg(110)", "substrate": "graphite(0001)"}, "interface": "AgMg(110) on C(0001) (graphite structure)", "metal_structure": "caesium chloride", "model": "A clean film on a clean face, at 0 K. It is strained to a common cell with at least six of its atoms to a layer, and never to a smaller one or a multiple of that, even where the two lattices match, so it usually meets the face at many different sites. The work of adhesion is the work to part them, or twice the metal's surface energy if that is less. The contact angle follows from it by the Young–Dupré equation.", "method": "r²SCAN+rVV10 with PAW at 450 eV, in the DFT code. The learned potential PET-MAD searched for the face's reconstruction and the film's placing, and DFT relaxed the lowest that it found, with the ceramic's lower half held and the film's outer layers rigid. There is no dipole correction. The ceramic's surface energy is for a slab 50 Å thick, with four times the layers of the one under the film and all its atoms free, by r²SCAN+rVV10, with its own PAW datasets and a smooth cutoff centred on 450 eV, with a dipole correction and 0.05 eV of smearing. A slab half as thick gives the same within 1%. Each material's crystal, the ceramic's surface energy, the metal's and an insulator's band edges were calculated once beforehand, and aren't among this design's timed runs. The crystals and edges are from the DFT code, and a surface energy whose method isn't given above is from the DFT code.", "check_against_measurements": {"summary": "This method failed its check. The work of adhesion was compared with published wetting, mostly read at second hand. Nearly all is of liquid drops, whose works were divided by 0.78, the median ratio of the liquids' measured tensions to the calculated surface energies. On 27 pairs, changes were 0.65 J/m² off, where 0.45 was allowed and predicting none gives 0.61, and the values were 0.7 J/m² too high on average, perhaps because the measured faces were oxidised. Changes of metal on one crystal were 0.44 off, against 0.70, and changes of crystal 0.92, against 0.36. The angle was not scored, and the height and the barrier are unchecked. Only six of the listed crystals were compared, and no film of Sb, Bi or a compound.", "properties": {}}, "warnings": ["The film is perfectly ordered, and none of its elements is let gather at a face. Its contact angle is only formal."], "caution": "Some of these results are doubtful; see the notes after them.", "work_of_adhesion_J_per_m2": 0.32, "work_to_part_J_per_m2": 0.32, "work_to_part_before_sides_relax_J_per_m2": 0.33, "work_to_part_by_PET_MAD_J_per_m2": -0.02, "given_back_as_sides_relax_J_per_m2": {"film": 0.0, "ceramic": 0.0}, "contact_angle_degrees": 135, "metal_surface_energy_J_per_m2": 1.09, "ceramic_surface_energy_mean_of_both_faces_J_per_m2": 0.22, "first_layer_above_highest_ceramic_atom_angstrom": 3.8, "first_layer_to_nearest_ceramic_atom": {"Ag–C": {"least_angstrom": 3.86, "mean_angstrom": 3.91, "film_atoms": 4, "film_atoms_near_the_least": 4, "near_means_within_angstrom": 0.35}, "Mg–C": {"least_angstrom": 3.74, "mean_angstrom": 3.81, "film_atoms": 4, "film_atoms_near_the_least": 4, "near_means_within_angstrom": 0.35}}, "in_the_top_angstrom_of_a_cell_of_the_bare_face": "2 C", "area_angstrom2": 62.6, "film_principal_strains": [0.0561, -0.0299], "angle_as_laid_between_film_shortest_in_plane_bond_and_face_shortest_repeat_degrees": 27.0, "k_mesh": [5, 2, 1], "crystals": ["AgMg is indexed in Pm-3m, with a = 3.288 Å, as DFT relaxed it. It started from the Crystallography Open Database's entry 1509456, which PET-MAD relaxed first."], "structure_relaxed_by_PET_MAD": {"cell_angstrom": [[-4.91, 0.0, 0.0], [0.0, -12.757, 0.0], [0.0, 0.0, 32.189]], "elements": ["C", "C", "C", "C", "C", "C", "C", "C", "C", "C", "C", "C", "C", "C", "C", "C", "C", "C", "C", "C", "C", "C", "C", "C", "C", "C", "C", "C", "C", "C", "C", "C", "C", "C", "C", "C", "C", "C", "C", "C", "C", "C", "C", "C", "C", "C", "C", "C", "C", "C", "C", "C", "C", "C", "C", "C", "C", "C", "C", "C", "C", "C", "C", "C", "C", "C", "C", "C", "C", "C", "C", "C", "C", "C", "C", "C", "C", "C", "C", "C", "C", "C", "C", "C", "C", "C", "C", "C", "C", "C", "C", "C", "C", "C", "C", "C", "Mg", "Mg", "Mg", "Mg", "Ag", "Ag", "Ag", "Ag", "Mg", "Mg", "Mg", "Mg", "Ag", "Ag", "Ag", "Ag", "Mg", "Mg", "Mg", "Mg", "Ag", "Ag", "Ag", "Ag", "Mg", "Mg", "Mg", "Mg", "Ag", "Ag", "Ag", "Ag"], "positions_angstrom": [[-3.719, -10.648, 5.5], [-1.264, -10.648, 5.5], [-2.492, -8.522, 5.5], [-3.719, -6.396, 5.5], [-0.037, -8.522, 5.5], [-1.264, -6.396, 5.5], [-2.492, -4.269, 5.5], [-3.719, -2.143, 5.5], [-0.037, -4.269, 5.5], [-1.264, -2.143, 5.5], [-2.492, -0.017, 5.5], [-0.037, -0.017, 5.5], [-2.492, -9.939, 5.5], [-0.037, -9.939, 5.5], [-1.264, -7.813, 5.5], [-2.492, -5.687, 5.5], [-3.719, -7.813, 5.5], [-0.037, -5.687, 5.5], [-1.264, -3.561, 5.5], [-2.492, -1.434, 5.5], [-3.719, -3.561, 5.5], [-0.037, -1.434, 5.5], [-1.264, -12.065, 5.5], [-3.719, -12.065, 5.5], [-3.683, -10.631, 9.065], [-1.228, -10.631, 9.065], [-2.455, -8.505, 9.065], [-3.683, -6.378, 9.065], [0.0, -8.505, 9.065], [-1.228, -6.378, 9.065], [-2.455, -4.252, 9.065], [-3.683, -2.126, 9.065], [0.0, -4.252, 9.065], [-1.228, -2.126, 9.065], [-2.455, -0.0, 9.065], [0.0, 0.0, 9.065], [-3.683, -9.213, 9.065], [-1.228, -9.213, 9.065], [-2.455, -7.087, 9.065], [-3.683, -4.961, 9.065], [0.0, -7.087, 9.065], [-1.228, -4.961, 9.065], [-2.455, -2.835, 9.065], [-3.683, -0.709, 9.065], [0.0, -2.835, 9.065], [-1.228, -0.709, 9.065], [-2.455, -11.34, 9.065], [0.0, -11.34, 9.065], [-3.745, -10.629, 12.925], [-1.29, -10.629, 12.926], [-2.518, -8.503, 12.93], [-3.745, -6.377, 12.933], [-0.062, -8.503, 12.929], [-1.29, -6.376, 12.935], [-2.518, -4.25, 12.931], [-3.745, -2.124, 12.925], [-0.062, -4.25, 12.93], [-1.29, -2.124, 12.926], [-2.518, 0.002, 12.925], [-0.062, 0.002, 12.924], [-2.518, -9.92, 12.926], [-4.973, -9.92, 12.927], [-1.29, -7.794, 12.932], [-2.518, -5.668, 12.933], [-3.745, -7.794, 12.932], [-4.973, -5.668, 12.933], [-1.29, -3.542, 12.929], [-2.518, -1.416, 12.925], [-3.745, -3.542, 12.929], [-4.973, -1.416, 12.925], [-1.29, -12.046, 12.923], [-3.745, -12.046, 12.923], [-3.76, -10.583, 16.414], [-1.305, -10.584, 16.419], [-2.535, -8.457, 16.446], [-3.761, -6.331, 16.468], [-4.986, -8.457, 16.445], [-1.305, -6.332, 16.474], [-2.534, -4.204, 16.466], [-3.76, -2.077, 16.435], [-4.987, -4.204, 16.466], [-1.305, -2.079, 16.445], [-2.534, -12.709, 16.416], [-4.986, -12.708, 16.417], [-3.76, -9.166, 16.431], [-1.305, -9.165, 16.434], [-2.535, -7.04, 16.464], [-3.76, -4.913, 16.464], [-4.986, -7.04, 16.464], [-1.305, -4.911, 16.476], [-2.534, -2.786, 16.45], [-3.76, -0.66, 16.419], [-4.986, -2.786, 16.451], [-1.304, -0.66, 16.424], [-2.534, -11.292, 16.414], [-4.986, -11.292, 16.414], [-6.254, -0.105, 19.646], [-6.252, -3.287, 19.66], [-6.247, -6.468, 19.65], [-6.25, -9.665, 19.626], [-3.807, -1.699, 19.756], [-3.798, -4.879, 19.756], [-3.792, -8.068, 19.771], [-3.798, -11.266, 19.759], [-3.813, -0.101, 22.039], [-3.814, -3.288, 22.044], [-3.812, -6.474, 22.043], [-3.811, -9.668, 22.042], [-6.268, -1.692, 21.986], [-6.27, -4.881, 21.986], [-6.264, -8.076, 21.974], [-6.265, -11.256, 21.972], [-6.297, -0.098, 24.364], [-6.297, -3.287, 24.364], [-6.297, -6.476, 24.364], [-6.297, -9.666, 24.364], [-3.842, -1.692, 24.364], [-3.842, -4.882, 24.364], [-3.842, -8.071, 24.364], [-3.842, -11.26, 24.364], [-3.842, -0.098, 26.689], [-3.842, -3.287, 26.689], [-3.842, -6.476, 26.689], [-3.842, -9.666, 26.689], [-6.297, -1.692, 26.689], [-6.297, -4.882, 26.689], [-6.297, -8.071, 26.689], [-6.297, -11.26, 26.689]]}, "structure_relaxed_by_DFT": {"cell_angstrom": [[-4.91, 0.0, 0.0], [0.0, -12.757, 0.0], [0.0, 0.0, 32.189]], "elements": ["C", "C", "C", "C", "C", "C", "C", "C", "C", "C", "C", "C", "C", "C", "C", "C", "C", "C", "C", "C", "C", "C", "C", "C", "C", "C", "C", "C", "C", "C", "C", "C", "C", "C", "C", "C", "C", "C", "C", "C", "C", "C", "C", "C", "C", "C", "C", "C", "C", "C", "C", "C", "C", "C", "C", "C", "C", "C", "C", "C", "C", "C", "C", "C", "C", "C", "C", "C", "C", "C", "C", "C", "C", "C", "C", "C", "C", "C", "C", "C", "C", "C", "C", "C", "C", "C", "C", "C", "C", "C", "C", "C", "C", "C", "C", "C", "Mg", "Mg", "Mg", "Mg", "Ag", "Ag", "Ag", "Ag", "Mg", "Mg", "Mg", "Mg", "Ag", "Ag", "Ag", "Ag", "Mg", "Mg", "Mg", "Mg", "Ag", "Ag", "Ag", "Ag", "Mg", "Mg", "Mg", "Mg", "Ag", "Ag", "Ag", "Ag"], "positions_angstrom": [[-3.719, -10.648, 5.5], [-1.264, -10.648, 5.5], [-2.492, -8.522, 5.5], [-3.719, -6.396, 5.5], [-0.037, -8.522, 5.5], [-1.264, -6.396, 5.5], [-2.492, -4.269, 5.5], [-3.719, -2.143, 5.5], [-0.037, -4.269, 5.5], [-1.264, -2.143, 5.5], [-2.492, -0.017, 5.5], [-0.037, -0.017, 5.5], [-2.492, -9.939, 5.5], [-0.037, -9.939, 5.5], [-1.264, -7.813, 5.5], [-2.492, -5.687, 5.5], [-3.719, -7.813, 5.5], [-0.037, -5.687, 5.5], [-1.264, -3.561, 5.5], [-2.492, -1.434, 5.5], [-3.719, -3.561, 5.5], [-0.037, -1.434, 5.5], [-1.264, -12.065, 5.5], [-3.719, -12.065, 5.5], [-3.683, -10.631, 9.065], [-1.228, -10.631, 9.065], [-2.455, -8.505, 9.065], [-3.683, -6.378, 9.065], [0.0, -8.505, 9.065], [-1.228, -6.378, 9.065], [-2.455, -4.252, 9.065], [-3.683, -2.126, 9.065], [0.0, -4.252, 9.065], [-1.228, -2.126, 9.065], [-2.455, 0.0, 9.065], [0.0, 0.0, 9.065], [-3.683, -9.213, 9.065], [-1.228, -9.213, 9.065], [-2.455, -7.087, 9.065], [-3.683, -4.961, 9.065], [0.0, -7.087, 9.065], [-1.228, -4.961, 9.065], [-2.455, -2.835, 9.065], [-3.683, -0.709, 9.065], [0.0, -2.835, 9.065], [-1.228, -0.709, 9.065], [-2.455, -11.34, 9.065], [0.0, -11.34, 9.065], [-3.74, -10.613, 12.504], [-1.284, -10.613, 12.504], [-2.512, -8.487, 12.505], [-3.74, -6.361, 12.506], [-0.057, -8.487, 12.505], [-1.284, -6.361, 12.506], [-2.512, -4.234, 12.506], [-3.74, -2.108, 12.505], [-0.057, -4.234, 12.506], [-1.284, -2.108, 12.505], [-2.512, 0.018, 12.504], [-0.057, 0.018, 12.504], [-2.512, -9.904, 12.504], [-4.967, -9.904, 12.504], [-1.284, -7.778, 12.505], [-2.512, -5.652, 12.506], [-3.74, -7.778, 12.505], [-4.967, -5.652, 12.506], [-1.284, -3.526, 12.506], [-2.512, -1.4, 12.505], [-3.74, -3.526, 12.506], [-4.967, -1.4, 12.505], [-1.284, -12.03, 12.504], [-3.74, -12.03, 12.504], [-3.752, -10.6, 15.97], [-1.297, -10.6, 15.971], [-2.525, -8.474, 15.97], [-3.752, -6.348, 15.967], [-4.979, -8.474, 15.97], [-1.297, -6.348, 15.972], [-2.525, -4.222, 15.967], [-3.752, -2.095, 15.97], [-4.979, -4.221, 15.967], [-1.297, -2.096, 15.969], [-2.525, -12.726, 15.971], [-4.979, -12.726, 15.971], [-3.752, -9.183, 15.969], [-1.297, -9.182, 15.972], [-2.525, -7.056, 15.97], [-3.752, -4.93, 15.968], [-4.979, -7.056, 15.969], [-1.297, -4.93, 15.968], [-2.525, -2.804, 15.968], [-3.752, -0.678, 15.971], [-4.98, -2.804, 15.968], [-1.297, -0.678, 15.973], [-2.525, -11.309, 15.97], [-4.979, -11.309, 15.971], [-6.28, -0.099, 19.715], [-6.282, -3.287, 19.717], [-6.281, -6.479, 19.71], [-6.281, -9.67, 19.714], [-3.825, -1.692, 19.823], [-3.826, -4.885, 19.823], [-3.826, -8.076, 19.825], [-3.826, -11.262, 19.822], [-3.826, -0.1, 22.108], [-3.826, -3.29, 22.108], [-3.826, -6.479, 22.108], [-3.826, -9.669, 22.109], [-6.281, -1.694, 22.087], [-6.281, -4.886, 22.085], [-6.281, -8.073, 22.084], [-6.281, -11.262, 22.087], [-6.279, -0.1, 24.455], [-6.279, -3.29, 24.455], [-6.279, -6.479, 24.455], [-6.279, -9.668, 24.455], [-3.824, -1.695, 24.455], [-3.824, -4.884, 24.455], [-3.824, -8.074, 24.455], [-3.824, -11.263, 24.455], [-3.824, -0.1, 26.78], [-3.824, -3.29, 26.78], [-3.824, -6.479, 26.78], [-3.824, -9.668, 26.78], [-6.279, -1.695, 26.78], [-6.279, -4.884, 26.78], [-6.279, -8.074, 26.78], [-6.279, -11.263, 26.78]]}, "notes_on_the_results": {"warnings": ["The film lies on a thinner slab than the surface energy is for, and wasn't tried on a thicker one.", "PET-MAD has no long-range dispersion, and widens the gaps between this crystal's layers. The lowest is held 6% too wide. DFT may have stopped before the upper ones closed, so a rise of the whole top layer isn't the film's doing, and the work to part may be a little low.", "The film lies far from the ceramic, and its relaxation tested each atom's force but not the net pull on the film. So it may lie a little high, which would make the work to part a little low."]}, "run_times": ["search of a film's placings with PET-MAD (128 atoms): 139 s on 16 vCPUs (AMD EPYC).", "r²SCAN+rVV10 relaxation of a slab, 5 runs (32 to 128 atoms): 20 to 241 s each on 16 vCPUs (AMD EPYC, Intel Xeon)."]}